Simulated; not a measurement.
{"formula": "KSn2(AsO4)3", "space_group": "R-3c", "property": "infrared spectrum", "method": {"name": "r²SCAN, from the harmonic vibrations at Γ and the Born charges", "program": "dft", "known_error": "In our tests of r²SCAN on 200 measured infrared and Raman lines of 41 crystals, half of the frequencies were within 1.6% and nine in ten within 7%, soft ones worst, but no intensity was compared with a measurement."}, "notes": ["By symmetry, the optical modes are 8A1g + 17Eg, seen in Raman spectra alone; 9A2u + 18Eu, seen in infrared spectra alone; and 9A1u + 9A2g, seen in neither.", "Only a few kinds of bond are examined in naming a mode's motion, so it may also stretch others.", "The lines are at their harmonic, transverse frequencies, and a negative one is imaginary. Stability away from Γ wasn't calculated. Intensities are areas, averaged over directions and for a mole of the formula as it's written. A relative one has the largest as 100, and is null where symmetry forbids the line. Brackets give the direction of the field that is absorbed. Only the main shares of the kinetic energy are given.", "The values leave out spin–orbit coupling.", "The remaining notes are on the crystal's structure and ground state.", "The gap in r²SCAN is typically 20 to 30% too narrow, by our tests."], "caution": "Some of these results are doubtful; see the notes after them.", "values": {"infrared_active_lines": 27, "strongest_line_cm-1": null, "as_calculated_for_the_unstable_structure": {"strongest_line_cm-1": 863, "its_intensity_km_per_mol": 3966, "total_intensity_km_per_mol": 11852, "highest_polar_longitudinal_frequency_cm-1": 1013, "lines": [{"frequency_cm-1": -87, "symmetry": "A2g", "relative_intensity": null, "raman_active": false, "kinetic_energy": "O 97%", "motion": "turns AsO₄ groups"}, {"frequency_cm-1": 36, "symmetry": "Eg", "relative_intensity": null, "raman_active": true, "kinetic_energy": "O 88%", "motion": "turns AsO₄ groups"}, {"frequency_cm-1": 62, "symmetry": "Eu (⊥ c)", "relative_intensity": 0, "raman_active": false, "kinetic_energy": "K 78%"}, {"frequency_cm-1": 65, "symmetry": "A2u (∥ c)", "relative_intensity": 0, "raman_active": false, "kinetic_energy": "O 93%", "motion": "turns AsO₄ groups"}, {"frequency_cm-1": 77, "symmetry": "Eu (⊥ c)", "relative_intensity": 0, "raman_active": false, "kinetic_energy": "K 92%"}, {"frequency_cm-1": 90, "symmetry": "Eu (⊥ c)", "relative_intensity": 0, "raman_active": false, "kinetic_energy": "O 64%, As 22%"}, {"frequency_cm-1": 94, "symmetry": "Eg", "relative_intensity": null, "raman_active": true, "kinetic_energy": "O 70%, As 23%"}, {"frequency_cm-1": 110, "symmetry": "A1g", "relative_intensity": null, "raman_active": true, "kinetic_energy": "Sn 54%, O 39%"}, {"frequency_cm-1": 110, "symmetry": "Eg", "relative_intensity": null, "raman_active": true, "kinetic_energy": "Sn 59%, As 23%, O 18%"}, {"frequency_cm-1": 130, "symmetry": "A1u", "relative_intensity": null, "raman_active": false, "kinetic_energy": "O 39%, K 32%, As 17%"}, {"frequency_cm-1": 131, "symmetry": "A1g", "relative_intensity": null, "raman_active": true, "kinetic_energy": "O 62%, As 35%", "motion": "shifts AsO₄ groups"}, {"frequency_cm-1": 136, "symmetry": "A2u (∥ c)", "relative_intensity": 0, "raman_active": false, "kinetic_energy": "O 56%, As 33%", "motion": "shifts AsO₄ groups"}, {"frequency_cm-1": 138, "symmetry": "Eg", "relative_intensity": null, "raman_active": true, "kinetic_energy": "O 47%, As 42%", "motion": "shifts AsO₄ groups"}, {"frequency_cm-1": 140, "symmetry": "A2g", "relative_intensity": null, "raman_active": false, "kinetic_energy": "As 49%, O 27%, Sn 25%", "motion": "shifts AsO₄ groups"}, {"frequency_cm-1": 143, "symmetry": "Eu (⊥ c)", "relative_intensity": 1, "raman_active": false, "kinetic_energy": "Sn 34%, As 31%, O 27%"}, {"frequency_cm-1": 152, "symmetry": "Eg", "relative_intensity": null, "raman_active": true, "kinetic_energy": "O 64%, As 19%, Sn 17%"}, {"frequency_cm-1": 158, "symmetry": "A2g", "relative_intensity": null, "raman_active": false, "kinetic_energy": "O 74%, As 20%"}, {"frequency_cm-1": 176, "symmetry": "Eu (⊥ c)", "relative_intensity": 3, "raman_active": false, "kinetic_energy": "O 84%", "motion": "turns AsO₄ groups"}, {"frequency_cm-1": 179, "symmetry": "A1u", "relative_intensity": null, "raman_active": false, "kinetic_energy": "O 49%, K 34%"}, {"frequency_cm-1": 179, "symmetry": "A2u (∥ c)", "relative_intensity": 3, "raman_active": false, "kinetic_energy": "K 78%"}, {"frequency_cm-1": 185, "symmetry": "Eu (⊥ c)", "relative_intensity": 8, "raman_active": false, "kinetic_energy": "O 85%", "motion": "turns AsO₄ groups"}, {"frequency_cm-1": 193, "symmetry": "A2u (∥ c)", "relative_intensity": 6, "raman_active": false, "kinetic_energy": "O 63%, Sn 26%"}, {"frequency_cm-1": 198, "symmetry": "A1u", "relative_intensity": null, "raman_active": false, "kinetic_energy": "O 67%, K 17%"}, {"frequency_cm-1": 202, "symmetry": "Eu (⊥ c)", "relative_intensity": 7, "raman_active": false, "kinetic_energy": "Sn 47%, O 37%"}, {"frequency_cm-1": 204, "symmetry": "A2g", "relative_intensity": null, "raman_active": false, "kinetic_energy": "Sn 54%, O 34%"}, {"frequency_cm-1": 218, "symmetry": "Eg", "relative_intensity": null, "raman_active": true, "kinetic_energy": "Sn 48%, O 43%"}, {"frequency_cm-1": 230, "symmetry": "Eu (⊥ c)", "relative_intensity": 2, "raman_active": false, "kinetic_energy": "O 75%, As 16%", "motion": "bends AsO₄ groups"}, {"frequency_cm-1": 232, "symmetry": "A1g", "relative_intensity": null, "raman_active": true, "kinetic_energy": "O 88%", "motion": "bends AsO₄ groups"}, {"frequency_cm-1": 237, "symmetry": "A1u", "relative_intensity": null, "raman_active": false, "kinetic_energy": "Sn 48%, O 33%, K 17%"}, {"frequency_cm-1": 259, "symmetry": "Eg", "relative_intensity": null, "raman_active": true, "kinetic_energy": "O 78%, As 18%"}, {"frequency_cm-1": 301, "symmetry": "Eg", "relative_intensity": null, "raman_active": true, "kinetic_energy": "O 87%", "motion": "bends AsO₄ groups"}, {"frequency_cm-1": 301, "symmetry": "Eu (⊥ c)", "relative_intensity": 0, "raman_active": false, "kinetic_energy": "O 68%, As 26%"}, {"frequency_cm-1": 307, "symmetry": "Eu (⊥ c)", "relative_intensity": 22, "raman_active": false, "kinetic_energy": "O 88%", "motion": "bends AsO₄ groups"}, {"frequency_cm-1": 319, "symmetry": "Eg", "relative_intensity": null, "raman_active": true, "kinetic_energy": "O 65%, As 28%"}, {"frequency_cm-1": 321, "symmetry": "A2g", "relative_intensity": null, "raman_active": false, "kinetic_energy": "O 50%, As 48%"}, {"frequency_cm-1": 326, "symmetry": "Eu (⊥ c)", "relative_intensity": 0, "raman_active": false, "kinetic_energy": "O 76%, As 24%", "motion": "bends AsO₄ groups"}, {"frequency_cm-1": 327, "symmetry": "A2u (∥ c)", "relative_intensity": 10, "raman_active": false, "kinetic_energy": "O 70%, As 27%", "motion": "bends AsO₄ groups"}, {"frequency_cm-1": 337, "symmetry": "A1g", "relative_intensity": null, "raman_active": true, "kinetic_energy": "O 79%, As 19%", "motion": "bends AsO₄ groups"}, {"frequency_cm-1": 344, "symmetry": "A1u", "relative_intensity": null, "raman_active": false, "kinetic_energy": "As 53%, O 46%", "motion": "bends AsO₄ groups"}, {"frequency_cm-1": 358, "symmetry": "A2g", "relative_intensity": null, "raman_active": false, "kinetic_energy": "O 81%, As 19%", "motion": "bends AsO₄ groups"}, {"frequency_cm-1": 359, "symmetry": "Eg", "relative_intensity": null, "raman_active": true, "kinetic_energy": "O 82%", "motion": "bends AsO₄ groups"}, {"frequency_cm-1": 360, "symmetry": "A1u", "relative_intensity": null, "raman_active": false, "kinetic_energy": "O 90%", "motion": "bends AsO₄ groups"}, {"frequency_cm-1": 368, "symmetry": "A2u (∥ c)", "relative_intensity": 7, "raman_active": false, "kinetic_energy": "O 38%, Sn 35%, As 27%"}, {"frequency_cm-1": 370, "symmetry": "Eu (⊥ c)", "relative_intensity": 0, "raman_active": false, "kinetic_energy": "O 44%, As 36%, Sn 20%"}, {"frequency_cm-1": 385, "symmetry": "Eu (⊥ c)", "relative_intensity": 6, "raman_active": false, "kinetic_energy": "O 88%", "motion": "bends AsO₄ groups"}, {"frequency_cm-1": 385, "symmetry": "Eg", "relative_intensity": null, "raman_active": true, "kinetic_energy": "O 54%, As 32%", "motion": "bends AsO₄ groups"}, {"frequency_cm-1": 388, "symmetry": "A1g", "relative_intensity": null, "raman_active": true, "kinetic_energy": "O 73%, Sn 16%"}, {"frequency_cm-1": 396, "symmetry": "Eg", "relative_intensity": null, "raman_active": true, "kinetic_energy": "O 86%", "motion": "bends AsO₄ groups"}, {"frequency_cm-1": 409, "symmetry": "A1u", "relative_intensity": null, "raman_active": false, "kinetic_energy": "O 91%", "motion": "bends AsO₄ groups"}, {"frequency_cm-1": 410, "symmetry": "A1g", "relative_intensity": null, "raman_active": true, "kinetic_energy": "O 73%", "motion": "bends AsO₄ groups"}, {"frequency_cm-1": 457, "symmetry": "A2u (∥ c)", "relative_intensity": 8, "raman_active": false, "kinetic_energy": "O 65%, As 34%", "motion": "bends AsO₄ groups"}, {"frequency_cm-1": 478, "symmetry": "Eg", "relative_intensity": null, "raman_active": true, "kinetic_energy": "O 63%, As 32%", "motion": "bends AsO₄ groups"}, {"frequency_cm-1": 499, "symmetry": "Eu (⊥ c)", "relative_intensity": 7, "raman_active": false, "kinetic_energy": "O 63%, As 29%", "motion": "bends AsO₄ groups"}, {"frequency_cm-1": 515, "symmetry": "A2g", "relative_intensity": null, "raman_active": false, "kinetic_energy": "O 65%, As 25%", "motion": "bends AsO₄ groups"}, {"frequency_cm-1": 818, "symmetry": "Eg", "relative_intensity": null, "raman_active": true, "kinetic_energy": "O 85%", "motion": "stretches As–O antisymmetrically"}, {"frequency_cm-1": 821, "symmetry": "Eu (⊥ c)", "relative_intensity": 2, "raman_active": false, "kinetic_energy": "O 85%", "motion": "stretches As–O antisymmetrically"}, {"frequency_cm-1": 863, "symmetry": "Eu (⊥ c)", "relative_intensity": 100, "raman_active": false, "kinetic_energy": "O 86%", "motion": "stretches As–O antisymmetrically"}, {"frequency_cm-1": 867, "symmetry": "Eg", "relative_intensity": null, "raman_active": true, "kinetic_energy": "O 86%", "motion": "stretches As–O antisymmetrically"}, {"frequency_cm-1": 871, "symmetry": "A1g", "relative_intensity": null, "raman_active": true, "kinetic_energy": "O 87%", "motion": "stretches As–O antisymmetrically"}, {"frequency_cm-1": 874, "symmetry": "A2u (∥ c)", "relative_intensity": 62, "raman_active": false, "kinetic_energy": "O 86%", "motion": "stretches As–O antisymmetrically"}, {"frequency_cm-1": 885, "symmetry": "Eg", "relative_intensity": null, "raman_active": true, "kinetic_energy": "O 86%", "motion": "stretches As–O antisymmetrically"}, {"frequency_cm-1": 897, "symmetry": "Eu (⊥ c)", "relative_intensity": 42, "raman_active": false, "kinetic_energy": "O 86%", "motion": "stretches As–O antisymmetrically"}, {"frequency_cm-1": 917, "symmetry": "A2g", "relative_intensity": null, "raman_active": false, "kinetic_energy": "O 86%", "motion": "stretches As–O antisymmetrically"}, {"frequency_cm-1": 944, "symmetry": "Eu (⊥ c)", "relative_intensity": 0, "raman_active": false, "kinetic_energy": "O 99%", "motion": "stretches As–O symmetrically"}, {"frequency_cm-1": 946, "symmetry": "Eg", "relative_intensity": null, "raman_active": true, "kinetic_energy": "O 98%", "motion": "stretches As–O symmetrically"}, {"frequency_cm-1": 947, "symmetry": "A1u", "relative_intensity": null, "raman_active": false, "kinetic_energy": "O 96%", "motion": "stretches As–O"}, {"frequency_cm-1": 973, "symmetry": "A1g", "relative_intensity": null, "raman_active": true, "kinetic_energy": "O 99%", "motion": "stretches As–O symmetrically"}, {"frequency_cm-1": 998, "symmetry": "A2g", "relative_intensity": null, "raman_active": false, "kinetic_energy": "O 87%", "motion": "stretches As–O antisymmetrically"}, {"frequency_cm-1": 998, "symmetry": "A1u", "relative_intensity": null, "raman_active": false, "kinetic_energy": "O 89%", "motion": "stretches As–O antisymmetrically"}, {"frequency_cm-1": 1011, "symmetry": "A2u (∥ c)", "relative_intensity": 0, "raman_active": false, "kinetic_energy": "O 87%", "motion": "stretches As–O antisymmetrically"}]}}, "structure": {"cell": {"a": 8.87, "c": 24.298}, "sites": [["K", "6b", 0, 0, 0], ["Sn", "12c", 0, 0, 0.1491], ["As", "18e", 0.2828, 0, 0.25], ["O", "36f", 0.0323, 0.1895, 0.905], ["O", "36f", 0.0637, 0.2157, 0.1945]], "relaxed_in": "r²SCAN", "starting_structure": "a calculated one from the Materials Cloud three-dimensional crystals database, as copied in the data set Massive Atomic Diversity"}, "ground_state": {"method": "r²SCAN", "program": "dft", "energy_above_hull_meV_per_atom": 13, "magnetic_order": "none"}, "notes_on_the_results": {"notes": ["No line or strength counts as a value, since the structure is unstable.", "The Born charges, as means over directions and each element's atoms, are 1.24 for K, 4.62 for Sn, 3.67 for As and −1.79 for O. A line's dipole needn't follow from the mean Born charges, since their principal values run from −3.34 to −1.02 for O.", "An imaginary frequency means that in r²SCAN the crystal would distort along that vibration. Moving the atoms along the vibration at 87i cm⁻¹ would lower the space group to R-3.", "The remaining notes are on the crystal's structure and ground state.", "The crystal lies 13 meV per atom above another structure of this formula, one built by analogy with a form of KSn₂P₃O₁₂, in space group R-3."]}, "run_times": {"this_property": ["r²SCAN DFPT Γ-point phonons, permittivity and Born charges with their ground state (36 atoms, 3×3×3 k-mesh, further k-points of its own for the field's response): 2.5 min on 16 vCPUs (Intel Xeon)."]}}